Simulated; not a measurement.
{"formula": "Ge(SeO3)2", "space_group": "P2_1/c", "property": "surface energy and band edges", "of": {"face": "(0 1 1)", "termination": "O, with Se at 1.47 Å and O at 1.85 Å beneath it as cut"}, "method": {"name": "r²SCAN on a slab, with HSE06 for the band edges that are marked so", "program": "dft", "known_error": "In our tests on ten faces, ionisation energies were on average 0.4 eV off in HSE06 and 0.8 in r²SCAN, and up to 1.1 and 1.7 too low (MgO), and seven faces' affinities 0.3 and 0.4 eV off on average, and up to 0.9 and 1.2; the surface energy is untested."}, "notes": ["The band edges are the crystal's own, and leave out the face's states in the gap.", "The cut isn't flat, but goes round some atoms.", "The cut breaks 3.9 Ge–O (1.88 Å) bonds per nm², for the two new faces together.", "The slab is bare and stoichiometric. A learned potential (PET-OMat) chose its cut and starting positions, from which r²SCAN relaxed it, with its middle held. A reconstruction may have been missed.", "The remaining notes are on the crystal's structure and ground state.", "The gap in r²SCAN is typically 20 to 30% too narrow, by our tests."], "caution": "Some of these results are doubtful; see the notes after them.", "values": {"surface_energy_J_per_m2": 0.56, "ionisation_energy_eV": 7.95, "electron_affinity_eV": 3.21, "ionisation_energy_hse06_eV": 8.66, "electron_affinity_hse06_eV": 2.83, "gap_at_face_eV": 3.52, "filled_surface_states_above_valence_top_eV": 0.58, "empty_surface_states_below_conduction_bottom_eV": 0.64, "tensile_surface_stress_averaged_over_directions_N_per_m": 1.3, "outer_atoms_move_out_from_slab_middle_A": {"O": -1.67}}, "structure": {"cell": {"a": 5.067, "b": 6.879, "c": 8.83, "beta": 124.1}, "sites": [["Ge", "2a", 0, 0, 0], ["Se", "4e", 0.3106, 0.1727, 0.7964], ["O", "4e", 0.1951, 0.0891, 0.242], ["O", "4e", 0.2882, 0.7128, 0.5872], ["O", "4e", 0.2839, 0.1604, 0.9828]], "relaxed_in": "r²SCAN", "starting_structure": "a calculated one from the Materials Project", "slab": {"atoms": 72, "thickness_A": 20.0, "surface_cell": {"a": 5.07, "b": 10.04, "gamma": 90.7}}}, "ground_state": {"method": "r²SCAN", "program": "dft", "energy_above_hull_meV_per_atom": 0, "magnetic_order": "none"}, "notes_on_the_results": {"notes": ["Relaxing moves O atoms by up to 2.8 Å, so the values are of a face that has rearranged, and may no longer end as it was cut.", "The face's states suggest that broken Ge–O bonds are left dangling, and a face that rebonds can have a far lower energy and other band edges."]}, "run_times": {"this_property": ["The learned potential PET-OMat, first guess at the structure, which DFT may not use (18 atoms): 9 s on 4 vCPUs (AMD EPYC).", "The learned potential PET-OMat, screening and relaxations of candidate slabs, 3 runs (at most 128 atoms): from 3.0 min (1 face) to 11 min (12 faces) on 16 vCPUs, summing to 17 min.", "r²SCAN relaxation in a fixed cell, 8 runs (cell with vacuum): from 26 s (36 atoms, 12 k-points, 6 steps) to 69 s (54 atoms, 8 k-points, 13 steps) on 16 vCPUs (AMD EPYC), summing to 5.7 min.", "r²SCAN single point, 7 runs (cell with vacuum): from 15 s (54 atoms, 6 k-points) to 30 s (72 atoms, 8 k-points) on 16 vCPUs (AMD EPYC), summing to 2.5 min.", "r²SCAN single point, 8 runs: from 11 s (18 atoms, 48 k-points) to 45 s (36 atoms, 12 k-points, cell with vacuum) on 4 vCPUs (AMD EPYC), summing to 3.5 min.", "r²SCAN single point with band energies, 4 runs (cell with vacuum): from 39 s (54 atoms, 12 k-points, bands at 22 k-points) to 74 s (54 atoms, 12 k-points, bands at 29 k-points) on 16 vCPUs (AMD EPYC), summing to 3.7 min.", "r²SCAN single point with band energies, 2 runs (18 atoms, bands at 1 k-point): 10 s (24 k-points) and 11 s (36 k-points) on 4 vCPUs (AMD EPYC).", "HSE06 single point with band energies (18 atoms, 24 k-points, bands at 5 k-points): 16 s on 16 vCPUs (AMD EPYC).", "HSE06 single point, 4 runs (6 k-points, cell with vacuum): from 48 s (36 atoms) to 99 s (54 atoms) on 16 vCPUs (AMD EPYC), summing to 4.2 min.", "Together these used 9.3 vCPU-hours.", "These runs were for 4 cuts of its faces together."]}}